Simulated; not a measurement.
{"formula": "MgTeO4", "space_group": "Cmmm", "property": "spin–orbit splittings at the band edges", "method": {"name": "r²SCAN with spin–orbit coupling", "program": "dft", "known_error": "In our tests on 11 semiconductors with no atom heavier than tellurium, r²SCAN's split-off energies were typically 5% under the measured ones (in Carrier and Wei, arXiv:cond-mat/0403409), while its gaps are usually too narrow, and its spin splittings have had only one test against measurement (Sakano et al., arXiv:1205.3005)."}, "notes": ["The bands, and so the gap, were made self-consistent with spin–orbit coupling, with no atom moved.", "The crystal has an inversion, which with time reversal keeps every level twofold, so no band's spins are split.", "The remaining notes are on the crystal's structure and ground state.", "The gap in r²SCAN is typically 20 to 30% too narrow, by our tests."], "structure": {"cell": {"a": 6.344, "b": 6.847, "c": 3.07}, "sites": [["Mg", "2a", 0, 0, 0], ["Te", "2c", 0.5, 0, 0.5], ["O", "4h", 0.2078, 0, 0.5], ["O", "4i", 0, 0.3139, 0]], "relaxed_in": "r²SCAN", "starting_structure": "a calculated one from the Open Quantum Materials Database"}, "values": {"r²SCAN_gap_without_the_coupling_eV": 1.65, "r²SCAN_gap_with_the_coupling_eV": 1.66, "valence_top_at": "Γ", "conduction_bottom_at": "Γ", "valence_spin_splitting_meV": 0, "valence_spin_splitting_coefficient_α_eV_Å": 0, "conduction_spin_splitting_meV": 0, "conduction_spin_splitting_coefficient_α_eV_Å": 0}, "ground_state": {"method": "r²SCAN", "program": "dft", "energy_above_hull_meV_per_atom": 21, "magnetic_order": "none"}, "notes_on_the_results": {"notes": ["Without the coupling, neither edge is a threefold level that lies clear of the other bands, so no split-off energy is given.", "The remaining notes are on the crystal's structure and ground state.", "The crystal lies 21 meV per atom above another structure of this formula, one from the Materials Project in space group P2/c."]}, "run_times": {"this_property": ["r²SCAN+SOC single point with band energies (6 atoms, 128 k-points, with a search for the band edges over many further k-points): 5 s on 16 vCPUs (AMD EPYC)."]}}